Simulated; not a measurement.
{"formula": "Nd3InN", "space_group": "Pm-3m", "property": "Bader charges", "method": {"name": "r²SCAN, with Bader's analysis of the density", "program": "our DFT code", "known_error": "In our tests on ten compounds of lanthanides with 4f in the core, our DFT code's charge on the lanthanide was 0.03 to 0.08 e higher than VASP's, and no other element's differed by more."}, "notes": ["A Bader charge is not an oxidation state: in a salt it's usually smaller, and in an alloy it also counts how the atoms share the space.", "Our own script averages the atoms' charges, and gives any maximum of the density on a bond between two like atoms of a non-metal or metalloid to those atoms.", "Electrons between the atoms, as in an electride, count as an atom's unless the density has a maximum there.", "The remaining notes are on the crystal's structure and ground state.", "Nd is calculated as trivalent, with its 4f electrons held in the core, so their moment and levels are left out. Its PAW file is pslibrary's, regenerated with an added f projector that was set by agreement with VASP."], "structure": {"cell": {"a": 5.027}, "sites": [["Nd", "3c", 0, 0.5, 0.5], ["In", "1a", 0, 0, 0], ["N", "1b", 0.5, 0.5, 0.5]], "relaxed_in": "r²SCAN", "starting_structure": "a measured one from the Crystallography Open Database"}, "values": {"mean_charges_e": {"Nd": 1.3, "In": -1.98, "N": -1.92}, "mean_basin_volumes_Å3": {"Nd": 22.9, "In": 43.1, "N": 15.2}}, "ground_state": {"method": "r²SCAN", "program": "our DFT code", "energy_above_hull_meV_per_atom": 0, "magnetic_order_without_4f_moments": "none"}, "run_times": {"this_property": ["Our DFT code, r²SCAN single point with Bader charges (5 atoms, 686 k-points): 9 s on 4 vCPUs (AMD EPYC)."]}}